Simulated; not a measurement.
{"material": "amorphous SiO₂/largely crystalline HfO₂ with an oxide layer of 50% Be and 50% Nb, at 10.9×10¹⁴ cations/cm²", "family": "thinner and thicker dipole layers between amorphous silica and largely crystalline hafnia", "design": {"dopant": "Nb", "codopant": "Be", "share": 50, "cations": 12}, "added_cations_1e14_per_cm2": {"Be": 5.44, "Nb": 5.44}, "method": "Learned potentials made this structure. NEP89 quenched the two films, and PET-MAD relaxed them, and then, with every mass set to 25 u, melted the middle of the stack at 5000 K, held it at 3200 K for 4.5 ps, cooled it to 1400 K in 9 ps and then to 100 K, and relaxed it. r²SCAN at 500 eV (PAW, Γ point, dipole correction) then relaxed it for up to 12 steps, towards 0.12 eV/Å. Atoms tagged 0 stayed where the potentials put them, and those tagged 2 moved as one body. The undoped stacks' and crystalline oxides' values were calculated beforehand in the DFT code, with the same PAW files. A threshold shift is the vacuum step of a blank, which is the same stack with a layer of HfO₂, less this stack's. The blank's layer has as many cations as this one. What HSE06 adds to the blank is taken from a blank with eight. No cell was tested for whether bonds still join the silica to the hafnia.", "check_against_measurements": "At this dose the method failed its check. With La, Al and Y, mean shifts from the blank were 0.37 V off, where predicting no shift gives 0.29, though the three came out in the measured order. From the stack with no layer, which wasn't the check's zero, they were 0.20 V off. The measured values were interpolated or scaled from other doses, and the other elements and quantities are unchecked at this one. No measured shift was compared for Be. No measured shift was compared for Nb.", "limits": "There is no silicon channel, gate metal or fixed charge, and the layer was put at the interface by hand. The potentials have no explicit long-range electrostatics. PET-MAD's energies favour large dipoles more than r²SCAN's do, so it probably exaggerates differences between layers. The slab's free faces can set its gap. The melt's height is fixed by an assumed volume for each oxide, which the added thickness mostly repeats.", "note": "This is one small glass. Its step scatters from glass to glass by 0.6 to 1.2 V, depending on the layer, so only the mean of many is a prediction. A state's shares are as the DFT code divides it among the atoms, and another division would give other shares.", "zero_of_the_shifts": "The blank only adds HfO₂ to HfO₂, which should shift nothing, yet its vacuum step lies 0.41 ± 0.05 V from that of the stack with no layer, for an unknown cause. So the zero of these shifts is unsure by about that much, and those from the blank were mostly more negative than the measured ones. This layer's mean shift is negative from the blank and positive from the stack with no layer, so the calculation doesn't show which way it moves a threshold.", "threshold_shift_of_all_cells_V": {"mean": -0.128, "standard_error": 0.07, "cells": 126, "mean_from_the_stack_with_no_layer": 0.292}, "r2SCAN": {"vacuum_step_hafnia_less_silica_eV": -2.573, "slab_gap_eV": 2.391, "highest_filled_state_shares": {"O": 0.94, "Si": 0.03, "Hf": 0.0, "Be": 0.02, "Nb": 0.0}, "lowest_empty_state_shares": {"O": 0.3, "Si": 0.0, "Hf": 0.03, "Be": 0.01, "Nb": 0.65}, "threshold_shift_V": 1.103, "largest_force_left_eV_per_angstrom": 0.051, "dopants": {"Be": {"effective_coordination_number": 3.49, "oxygen_bond_angstrom": 1.595, "share_of_its_oxygens_on_Si": 0.44, "share_of_its_oxygens_on_Hf": 0.33}, "Nb": {"effective_coordination_number": 5.09, "oxygen_bond_angstrom": 1.959, "share_of_its_oxygens_on_Si": 0.23, "share_of_its_oxygens_on_Hf": 0.58}}, "Si_O_Si_bridges": 40, "oxygens_on_one_Si": 16, "O_O_bonds": 0}, "structure_from_the_learned_potentials": {"cell_angstrom": [10.5, 10.5, 29.0], "elements": "O O O O O Si Si O Si Si Si O Si Si O O O Si O Si Si O O Si Si Si O O O O O Si O O O O O O O O Si O O O Si O O O O O O O O Si O O O Si Si O Si Si Si O Si O Si O O O O O Hf O O O Hf O Hf O O O O O O O Hf O O O Hf Hf O O O O Hf O O O O O O Hf Hf O Hf O Hf O O Hf O O Hf Hf O O Hf O Hf O Hf O Hf O Hf O O Hf O Hf O O Hf O O O O O O O Hf Hf Be O O O O O O O O Be O Nb O Be O O O O Nb O O Be Be Nb Nb Nb O Nb Be O O O O", "tags": "101011000000111100101101001100010011001110100001010111001011010010110110211222221212112212212221212111111112222111222112211211122212121221211211111111111111111111111111111111111", "positions_angstrom": [[9.171, 7.321, 9.979], [6.463, 9.793, 5.067], [3.776, 7.604, 13.711], [7.145, 3.904, 5.448], [3.25, 3.881, 12.918], [9.368, 0.738, 8.846], [5.062, 9.721, 5.905], [4.737, 3.018, 5.991], [2.286, 0.317, 5.984], [1.471, 7.931, 7.254], [6.609, 5.971, 8.34], [3.157, 4.156, 7.721], [1.958, 3.364, 12.061], [8.423, 5.98, 10.509], [1.057, 8.19, 8.782], [2.08, 3.583, 10.449], [5.326, 6.929, 7.966], [5.747, 4.28, 6.183], [2.304, 6.004, 12.224], [3.699, 2.698, 7.181], [10.384, 8.386, 9.897], [5.713, 0.266, 10.133], [3.79, 0.089, 5.349], [3.427, 1.055, 12.377], [8.681, 3.822, 6.016], [6.807, 9.943, 8.334], [9.895, 9.93, 9.696], [5.492, 8.633, 11.978], [4.597, 8.189, 5.795], [6.177, 4.528, 7.733], [0.676, 4.201, 8.36], [4.332, 1.044, 9.698], [8.748, 3.639, 7.636], [8.982, 10.395, 5.128], [0.592, 3.65, 12.933], [6.918, 5.892, 9.898], [1.889, 9.407, 6.696], [8.011, 6.479, 7.619], [9.823, 2.145, 9.54], [7.749, 0.73, 8.741], [2.112, 4.466, 9.034], [4.516, 2.015, 8.4], [2.204, 2.207, 15.387], [9.978, 0.842, 7.344], [9.97, 1.032, 5.728], [5.452, 10.163, 7.444], [8.366, 7.775, 5.305], [4.102, 1.838, 11.13], [2.732, 6.909, 7.001], [0.798, 7.907, 11.172], [0.962, 0.732, 5.12], [3.34, 7.986, 10.878], [3.16, 10.466, 9.517], [2.114, 6.941, 10.931], [9.45, 2.54, 5.369], [2.49, 1.681, 6.858], [8.169, 5.883, 12.085], [7.912, 9.303, 5.646], [6.449, 9.486, 10.943], [6.821, 8.79, 9.512], [9.066, 6.73, 6.36], [7.169, 5.818, 13.347], [4.341, 6.862, 6.656], [4.889, 5.607, 5.751], [0.019, 7.806, 15.793], [9.337, 5.275, 5.678], [9.745, 3.646, 8.909], [10.209, 0.874, 14.646], [0.046, 7.358, 6.69], [2.223, 5.973, 9.609], [9.258, 4.669, 10.054], [7.828, 9.237, 7.28], [9.686, 9.752, 22.393], [1.688, 6.307, 19.844], [7.416, 6.306, 16.56], [0.298, 1.002, 22.114], [7.017, 8.002, 23.484], [5.866, 2.752, 23.923], [4.426, 2.75, 22.404], [3.058, 9.744, 23.866], [9.506, 9.85, 20.202], [0.614, 6.253, 23.929], [7.766, 4.749, 14.398], [5.866, 6.256, 23.923], [9.313, 4.392, 18.277], [9.412, 2.776, 20.251], [7.018, 4.503, 23.489], [3.056, 6.247, 23.877], [4.488, 1.006, 18.346], [0.299, 4.5, 22.117], [9.683, 2.752, 22.396], [2.969, 7.936, 19.688], [3.021, 1.001, 21.918], [5.546, 4.5, 22.107], [3.057, 2.743, 23.882], [4.678, 8.035, 18.642], [9.684, 6.252, 22.392], [4.062, 2.875, 20.137], [0.614, 2.75, 23.933], [4.37, 3.09, 16.687], [6.876, 2.659, 19.693], [0.149, 9.372, 16.494], [3.47, 5.451, 15.361], [3.193, 7.989, 15.852], [0.168, 6.074, 18.542], [7.515, 2.636, 16.605], [0.316, 9.864, 18.477], [5.548, 7.998, 22.098], [4.429, 6.248, 22.403], [3.024, 7.988, 21.918], [8.305, 2.756, 23.861], [8.215, 8.038, 19.752], [7.008, 0.768, 18.111], [4.169, 6.203, 20.342], [1.766, 7.998, 23.503], [1.764, 4.497, 23.509], [8.274, 4.502, 21.904], [1.597, 1.255, 18.222], [5.802, 6.462, 17.867], [8.274, 1.006, 21.904], [7.015, 1.003, 23.487], [9.392, 6.113, 20.218], [3.001, 1.066, 19.792], [8.305, 9.753, 23.854], [3.044, 4.652, 19.75], [1.522, 2.658, 20.286], [8.191, 1.002, 19.806], [3.021, 4.49, 21.925], [0.615, 9.75, 23.93], [4.431, 9.749, 22.395], [9.907, 8.001, 18.631], [1.766, 0.998, 23.505], [9.668, 1.124, 18.358], [0.302, 8.003, 22.109], [7.899, 4.517, 19.782], [5.866, 9.752, 23.917], [8.306, 6.256, 23.856], [4.221, 9.858, 20.293], [8.276, 8.0, 21.902], [6.997, 9.741, 20.181], [6.977, 6.371, 19.616], [5.544, 1.002, 22.102], [8.35, 4.518, 16.257], [5.626, 9.791, 18.764], [9.6, 10.195, 15.521], [7.086, 8.467, 17.898], [1.948, 1.736, 12.49], [4.006, 5.291, 17.951], [9.121, 8.157, 15.05], [2.229, 7.904, 17.702], [8.155, 10.23, 16.035], [1.403, 4.277, 18.291], [1.808, 9.7, 19.775], [3.789, 4.558, 16.608], [5.741, 1.112, 16.129], [5.94, 2.52, 17.822], [10.27, 6.38, 16.583], [7.34, 0.951, 16.441], [6.53, 4.41, 18.032], [1.404, 7.674, 15.005], [4.248, 1.269, 13.777], [5.59, 5.408, 13.036], [0.555, 2.481, 14.518], [7.58, 9.661, 12.053], [10.095, 3.526, 15.69], [3.028, 9.486, 10.636], [3.997, 8.502, 12.364], [3.934, 1.254, 15.605], [7.205, 8.37, 15.673], [0.41, 2.702, 18.845], [6.266, 9.419, 14.563], [3.775, 5.66, 13.498], [6.682, 8.811, 13.099], [3.36, 10.02, 15.91], [3.249, 9.976, 12.146], [7.048, 7.338, 13.878], [5.228, 7.58, 16.197]]}, "structure_after_r2SCAN": {"cell_angstrom": [10.5, 10.5, 29.0], "elements": "O O O O O Si Si O Si Si Si O Si Si O O O Si O Si Si O O Si Si Si O O O O O Si O O O O O O O O Si O O O Si O O O O O O O O Si O O O Si Si O Si Si Si O Si O Si O O O O O Hf O O O Hf O Hf O O O O O O O Hf O O O Hf Hf O O O O Hf O O O O O O Hf Hf O Hf O Hf O O Hf O O Hf Hf O O Hf O Hf O Hf O Hf O Hf O O Hf O Hf O O Hf O O O O O O O Hf Hf Be O O O O O O O O Be O Nb O Be O O O O Nb O O Be Be Nb Nb Nb O Nb Be O O O O", "tags": "101011000000111100101101001100010011001110100001010111001011010010110110211222221212112212212221212111111112222111222112211211122212121221211211111111111111111111111111111111111", "positions_angstrom": [[9.243, 7.353, 9.857], [6.463, 9.793, 5.067], [3.958, 7.826, 13.643], [7.145, 3.904, 5.448], [3.514, 4.095, 12.862], [9.375, 0.76, 8.845], [5.062, 9.721, 5.905], [4.737, 3.018, 5.991], [2.286, 0.317, 5.984], [1.471, 7.931, 7.254], [6.609, 5.971, 8.34], [3.157, 4.156, 7.721], [2.176, 3.584, 12.052], [8.481, 6.045, 10.425], [1.114, 8.224, 8.787], [2.204, 3.669, 10.435], [5.326, 6.929, 7.966], [5.747, 4.28, 6.183], [2.475, 6.177, 12.193], [3.699, 2.698, 7.181], [10.429, 8.438, 9.874], [5.682, 0.271, 10.03], [3.79, 0.089, 5.349], [3.535, 1.194, 12.412], [8.681, 3.822, 6.016], [6.807, 9.943, 8.334], [9.936, 9.971, 9.694], [5.59, 8.811, 11.976], [4.597, 8.189, 5.795], [6.177, 4.528, 7.733], [0.676, 4.201, 8.36], [4.318, 1.107, 9.707], [8.748, 3.639, 7.636], [8.982, 10.395, 5.128], [0.84, 3.978, 12.933], [6.948, 5.916, 9.896], [1.889, 9.407, 6.696], [8.011, 6.479, 7.619], [9.824, 2.163, 9.548], [7.756, 0.73, 8.753], [2.125, 4.52, 9.004], [4.516, 2.015, 8.4], [2.442, 2.469, 15.378], [9.978, 0.842, 7.344], [9.97, 1.032, 5.728], [5.452, 10.163, 7.444], [8.366, 7.775, 5.305], [4.228, 1.916, 11.146], [2.732, 6.909, 7.001], [0.838, 7.97, 11.163], [0.962, 0.732, 5.12], [3.38, 8.157, 10.831], [3.054, 10.636, 9.585], [2.188, 7.062, 10.872], [9.45, 2.54, 5.369], [2.49, 1.681, 6.858], [8.319, 6.118, 12.013], [7.912, 9.303, 5.646], [6.505, 9.605, 10.877], [6.851, 8.798, 9.514], [9.066, 6.73, 6.36], [7.368, 6.188, 13.292], [4.341, 6.862, 6.656], [4.889, 5.607, 5.751], [0.332, 8.39, 15.533], [9.337, 5.275, 5.678], [9.743, 3.653, 8.904], [10.338, 1.311, 14.486], [0.046, 7.358, 6.69], [2.245, 6.034, 9.592], [9.272, 4.692, 10.046], [7.828, 9.237, 7.28], [9.968, 10.402, 22.162], [1.949, 6.866, 19.793], [7.841, 6.946, 16.441], [0.58, 1.653, 21.882], [7.299, 8.652, 23.252], [6.148, 3.402, 23.692], [4.708, 3.4, 22.172], [3.34, 10.394, 23.634], [9.77, 10.506, 19.977], [0.896, 6.903, 23.698], [7.991, 5.162, 14.363], [6.148, 6.906, 23.692], [9.706, 5.038, 18.107], [9.701, 3.428, 20.037], [7.3, 5.153, 23.258], [3.338, 6.897, 23.646], [4.654, 1.561, 18.036], [0.581, 5.151, 21.885], [9.965, 3.403, 22.164], [3.204, 8.475, 19.487], [3.302, 1.651, 21.687], [5.828, 5.15, 21.876], [3.339, 3.393, 23.651], [4.79, 8.642, 18.267], [9.966, 6.903, 22.16], [4.354, 3.453, 19.926], [0.896, 3.4, 23.702], [4.682, 3.61, 16.478], [7.172, 3.324, 19.435], [0.485, 9.911, 16.311], [3.558, 5.866, 15.313], [3.47, 8.254, 15.742], [0.594, 6.805, 18.26], [7.84, 3.136, 16.414], [0.504, 10.566, 18.22], [5.829, 8.649, 21.866], [4.711, 6.899, 22.171], [3.306, 8.638, 21.686], [8.587, 3.406, 23.63], [8.482, 8.646, 19.531], [7.206, 1.348, 17.943], [4.462, 6.838, 20.111], [2.048, 8.648, 23.271], [2.046, 5.148, 23.278], [8.556, 5.152, 21.673], [1.804, 1.899, 18.034], [6.107, 7.018, 17.674], [8.556, 1.657, 21.672], [7.296, 1.653, 23.255], [9.699, 6.787, 19.993], [3.243, 1.692, 19.543], [8.587, 10.403, 23.622], [3.307, 5.236, 19.55], [1.809, 3.372, 20.03], [8.419, 1.635, 19.59], [3.303, 5.14, 21.694], [0.897, 10.4, 23.699], [4.713, 10.399, 22.164], [10.136, 8.658, 18.388], [2.048, 1.648, 23.273], [9.87, 1.818, 18.132], [0.584, 8.653, 21.877], [8.255, 5.167, 19.566], [6.148, 10.402, 23.685], [8.588, 6.906, 23.624], [4.477, 10.483, 20.069], [8.558, 8.65, 21.67], [7.243, 10.342, 19.945], [7.256, 6.965, 19.436], [5.826, 1.652, 21.87], [8.688, 5.084, 16.157], [5.826, 10.366, 18.536], [9.772, 10.535, 15.247], [7.25, 9.016, 17.713], [2.111, 1.982, 12.567], [4.386, 5.773, 17.811], [9.482, 8.895, 14.758], [2.322, 7.993, 17.538], [8.4, 10.687, 15.966], [1.763, 4.93, 18.035], [2.092, 10.255, 19.372], [4.025, 5.016, 16.519], [6.046, 1.627, 15.916], [6.264, 3.125, 17.542], [10.518, 6.969, 16.293], [7.612, 1.456, 16.259], [6.974, 5.018, 17.693], [1.726, 8.254, 14.778], [4.382, 1.4, 13.788], [5.791, 5.757, 13.056], [0.796, 2.839, 14.506], [7.67, 9.909, 11.915], [10.424, 3.931, 15.729], [2.958, 9.643, 10.68], [4.089, 8.687, 12.3], [4.17, 1.559, 15.624], [7.506, 8.86, 15.533], [0.656, 3.403, 18.592], [6.495, 9.83, 14.431], [3.952, 5.896, 13.445], [6.84, 9.102, 13.01], [3.715, 10.292, 15.982], [3.269, 10.122, 12.183], [7.385, 7.728, 13.787], [5.54, 7.9, 15.945]]}, "run_times": ["melt and quench of 2 cells with the learned potential PET-MAD, 64 runs (177 atoms): 2,100 to 5,420 s each on 4 vCPUs (AMD EPYC, Intel Xeon).", "r²SCAN relaxation, 127 runs (177 atoms): 115 to 738 s each on 16 vCPUs (AMD EPYC, Intel Xeon).", "HSE06 single point, 4 runs (177 atoms): 435 to 541 s each on 16 vCPUs (AMD EPYC)."]}